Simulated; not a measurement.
{"formula": "AuSeBr", "space_group": "Pnma", "property": "Bader charges", "method": {"name": "r²SCAN+rVV10, with Bader's analysis of the density", "program": "our DFT code", "known_error": "In our tests on over 100 crystals, our DFT code's and VASP's mean charges of an element differed by 0.01 e in the median, and by about 0.3 e at most, in perchlorates, where our DFT code's match a calculation with all the electrons."}, "notes": ["Sites are numbered by element in the order of the structure's list, and are given only where an element's atoms differ by 0.05 e or more.", "A Bader charge is not an oxidation state: in a salt it's usually smaller, and in an alloy it also counts how the atoms share the space.", "Our own script averages the atoms' charges, and gives any maximum of the density on a bond between two like atoms of a non-metal or metalloid to those atoms.", "The values leave out spin–orbit coupling."], "caution": "The crystal's structure or ground state is in some doubt; see the notes after the results.", "values": {"mean_charges_e": {"Au": 0.28, "Se": 0.09, "Br": -0.37}, "charges_of_unlike_sites_e": {"Au1": 0.34, "Au2": 0.22}, "mean_basin_volumes_Å3": {"Au": 21.5, "Se": 24.5, "Br": 31.6}}, "structure": {"cell": {"a": 6.8, "b": 12.202, "c": 7.477}, "sites": [["Au", "4c", 0.0855, 0.25, 0.1415], ["Au", "4c", 0.3328, 0.25, 0.7496], ["Se", "8d", 0.0825, 0.1236, 0.8842], ["Br", "8d", 0.0859, 0.1034, 0.3726]], "relaxed_in": "r²SCAN+rVV10", "starting_structure": "a measured one from the Crystallography Open Database"}, "ground_state": {"method": "r²SCAN+rVV10", "program": "our DFT code", "energy_above_hull_meV_per_atom": 0, "magnetic_order": "none"}, "notes_on_the_results": {"notes": ["The remaining notes are on the crystal's structure and ground state.", "In our tests on compounds of Rh, Ir, Pd, Pt or Au with oxygen or a halogen, so narrow a gap in r²SCAN+rVV10 was typically 45 to 65% narrower than HSE06's, which may itself be too wide."]}, "run_times": {"this_property": ["Our DFT code, r²SCAN+rVV10 single point with Bader charges (24 atoms, 72 k-points): 28 s on 16 vCPUs (AMD EPYC)."]}}